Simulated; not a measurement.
{"formula": "MgFeSiO4", "space_group": "Pnma", "property": "magnetic ground state among collinear orders", "method": {"name": "r²SCAN+U (U = 2.5 eV on Fe)", "program": "dft", "known_error": "On oxides and halides with a U in our tests, it told rightly whether a magnet has a net moment or is an antiferromagnet in 158 of 184, missed measured ordered moments by 0.3 μB on average, and gave an order to 10 of 11 that really have none. Its competing phases and elements may have used one too. Put on one zero, their energies agreed within 0.13 meV per atom in nine of ten, but about one magnetic run in fifty ended in another state."}, "notes": ["The moments are spins alone, and a site's is that within a sphere whose radius is about 0.4 of its atom's shortest bond.", "In our tests on oxides, the gap in r²SCAN with a U missed measured ones by 0.5 eV on average, and was about as often too wide as too narrow."], "caution": "Some of these results are doubtful; see the notes after them.", "values": {"magnetic_order": "antiferromagnetic", "kind_of_order_is_decided_in_this_method": true, "net_moment_μB_per_formula_unit": 0.0, "site_moments_μB": {"Fe": [3.46, -3.46]}, "list_of_orders": [{"order": "the ground state's order (spins opposed in all of the Fe–Fe pairs at 3.90 Å, all at 5.51 Å and none at 5.64 Å)", "energy_meV_per_magnetic_atom": -13.4}, {"order": "spins opposed in all of the Fe–Fe pairs at 3.90 Å, none at 5.51 Å and all at 5.64 Å", "energy_meV_per_magnetic_atom": -11.6}, {"order": "spins opposed in half of the Fe–Fe pairs at 3.90 Å, half at 5.51 Å and all at 5.64 Å", "energy_meV_per_magnetic_atom": -7.9}, {"order": "spins opposed in half of the Fe–Fe pairs at 3.90 Å, half at 5.51 Å and half at 5.64 Å", "energy_meV_per_magnetic_atom": -7.8}, {"order": "parallel spins", "energy_meV_per_magnetic_atom": 0}]}, "structure": {"cell": {"a": 10.376, "b": 6.074, "c": 4.76}, "sites": [["Mg", "4a", 0, 0, 0], ["Fe", "4c", 0.2212, 0.25, 0.4816], ["Si", "4c", 0.4071, 0.25, 0.9251], ["O", "4c", 0.0501, 0.25, 0.7288], ["O", "4c", 0.4138, 0.25, 0.2637], ["O", "8d", 0.1613, 0.5345, 0.2798]], "relaxed_in": "r²SCAN+U (U = 2.5 eV on Fe)", "starting_structure": "a calculated one from the Materials Project"}, "ground_state": {"method": "r²SCAN+U", "program": "dft", "energy_above_hull_meV_per_atom": 0}, "notes_on_the_results": {"notes": ["By their coarse meshes of k-points, the list's energies can be several meV off.", "Spins are opposed in all of the Fe–Fe pairs at 3.90 Å and in none at 4.76 Å. The spins form alternating (010) layers, 3.0 Å apart.", "This is the lowest state found from 14 collinear starts. The list's distances and energies, per Fe, are from rougher runs with fewer k-points, on the structure relaxed from parallel spins. With the full k-points, and relaxed only where that promised a gain, this state lies 13.4 meV per Fe below parallel spins. Relaxing this order promised next to no gain, so its structure is the one to which the parallel start relaxed. The list leaves out further states, from −7.8 up.", "The electrons with a U may settle in several states, and this is the lowest that a search found in this cell."]}}